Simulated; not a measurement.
{"formula": "Hf5TiIn4", "space_group": "P4/mmm", "property": "electric field gradients and quadrupole couplings", "method": {"name": "r²SCAN", "program": "dft", "known_error": "In our tests on 74 crystals, 83 quadrupole couplings of various elements lay typically 10% from the measured ones, and within 25% four times in five, though small ones can be far off."}, "notes": ["The gradients are for atoms at rest. Vzz is the tensor's principal value of largest size. A coupling is the size of eQVzz/h, for the isotope's tabulated quadrupole moment Q (Stone, IAEA, INDC(NDS)-0833, 2021). A site's number counts its element's sites in the structure's order.", "Spin–orbit coupling is left out, which can move the gradients at and beside Hf and In. In our tests it moved some heavy elements' by next to nothing, and Bi's in Bi₂Se₃ by over half."], "caution": "Some of these results are doubtful; see the notes after them.", "structure": {"cell": {"a": 3.089, "c": 22.147}, "sites": [["Hf", "1a", 0, 0, 0], ["Hf", "2g", 0, 0, 0.2005], ["Hf", "2g", 0, 0, 0.4066], ["Ti", "1d", 0.5, 0.5, 0.5], ["In", "2h", 0.5, 0.5, 0.1006], ["In", "2h", 0.5, 0.5, 0.3014]], "relaxed_in": "r²SCAN", "starting_structure": "a calculated one from the Alexandria database"}, "values": {"sites": {"Hf1": {"Vzz_1e21_V_per_m2": 16.4, "asymmetry": 0.0, "isotope": "177Hf", "quadrupole_coupling_size_MHz": 1335, "highest_NQR_line_MHz": 286}, "Hf2": {"Vzz_1e21_V_per_m2": 15.6, "asymmetry": 0.0, "isotope": "177Hf", "quadrupole_coupling_size_MHz": 1270, "highest_NQR_line_MHz": 272}, "Hf3": {"Vzz_1e21_V_per_m2": 7.69, "asymmetry": 0.0, "isotope": "177Hf", "quadrupole_coupling_size_MHz": 626, "highest_NQR_line_MHz": 134}, "Ti": {"Vzz_1e21_V_per_m2": -1.75, "asymmetry": 0.0, "isotope": "49Ti", "quadrupole_coupling_size_MHz": 10.4, "highest_NQR_line_MHz": 2.24}, "In1": {"Vzz_1e21_V_per_m2": -13.7, "asymmetry": 0.0, "Vzz_axis": "along c", "isotope": "115In", "quadrupole_coupling_size_MHz": 255, "highest_NQR_line_MHz": 42.6}, "In2": {"Vzz_1e21_V_per_m2": -13.1, "asymmetry": 0.0, "Vzz_axis": "along c", "isotope": "115In", "quadrupole_coupling_size_MHz": 245, "highest_NQR_line_MHz": 40.9}}}, "ground_state": {"method": "r²SCAN", "program": "dft", "energy_above_hull_meV_per_atom": 33, "magnetic_order": "none"}, "notes_on_the_results": {"notes": ["By Löwdin's projections, In1's p orbital along the axis of Vzz holds 0.95 electrons, and the two across it 0.72 each on average; In2's p orbital along the axis of Vzz holds 0.96 electrons, and the two across it 0.72 each on average. These counts move charge from anions to cations, so they compare only between sites with like neighbours, and to about 0.03 electron. In our tests such counts followed large changes of a gradient, but not always those of about 10%.", "At Hf1, Hf2, Hf3 and Ti, a coarser mesh of k-points may change the gradient by up to a quarter, or by 0.04 × 10²¹ V/m² where it is small."]}, "run_times": {"this_property": ["r²SCAN single point with electric field gradients, 2 runs (10 atoms): 28 s (900 k-points) and 51 s (2,028 k-points) on 16 vCPUs (Intel Xeon).", "r²SCAN single point (10 atoms, 484 k-points): 83 s on 4 vCPUs (Intel Xeon).", "Together these used 27 vCPU-minutes."]}}